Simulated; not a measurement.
{"formula": "Ga4Al5", "space_group": "Cmmm", "property": "surface energy and work function", "of": {"face": "(1 1 0)", "termination": "GaAl2, with Ga at 2.30 Å beneath it as cut"}, "method": {"name": "r²SCAN on a slab", "program": "our DFT code", "known_error": "In our r²SCAN tests, work functions were 0.2 eV too low on average and up to 0.7 (37 faces of 16 crystals), and five elements' mean surface energies within 21% of measurement; compounds' are untested."}, "notes": ["The surface stress is rough: in our test on one face of a metal, it went from 0.8 to 1.9 N/m with the mesh and the thickness.", "The cut breaks 23.4 Al–Al (2.82 to 2.85 Å), 9.4 Ga–Al (2.88 Å) and 4.7 Ga–Ga (2.74 Å) bonds per nm², for the two new faces together.", "The slab is bare and stoichiometric. A learned potential (PET-OMat) chose its cut and starting positions, from which r²SCAN relaxed it. A reconstruction may have been missed, and no other thickness was tried."], "structure": {"cell": {"a": 8.683, "b": 12.533, "c": 2.8}, "sites": [["Ga", "8p", 0.1684, 0.3435, 0], ["Al", "2c", 0.5, 0, 0.5], ["Al", "4h", 0.1643, 0, 0.5], ["Al", "4i", 0, 0.1588, 0]], "relaxed_in": "r²SCAN", "starting_structure": "a calculated one from the Alexandria database", "slab": {"atoms": 18, "thickness_A": 14.3, "surface_cell": {"a": 2.8, "b": 7.62, "gamma": 90.0}}}, "values": {"surface_energy_J_per_m2": 0.68, "work_function_eV": 4.05, "tensile_surface_stress_averaged_over_directions_N_per_m": 1.4, "outer_atoms_move_out_from_slab_middle_A": {"Ga": 0.12, "Al": -0.04}}, "ground_state": {"method": "r²SCAN", "program": "our DFT code", "energy_above_hull_meV_per_atom": 74, "magnetic_order": "none"}, "repeats": [{"of": "a slab", "report": ["VASP repeated this slab, with its atoms where our DFT code left them. Its figures, with our DFT code's in brackets, are: surface energy 0.68 J/m² (0.68 J/m²); surface stress 1.5 N/m (1.4 N/m); work function 4.05 eV (4.05 eV).", "Its runs were for 2 slabs together."]}], "notes_on_the_results": {"notes": ["Another cut of this face gives 0.62 J/m², as the mean of its two sides.", "The remaining notes are on the crystal's structure and ground state.", "The crystal's relaxation began in space group C2/m with 9 atoms in the primitive cell, and ended within 0.03 Å of the higher symmetry of space group Cmmm."]}, "run_times": {"this_property": ["The learned potential PET-OMat, first guess at the structure, which DFT may not use (9 atoms): 7 s on 4 vCPUs (AMD EPYC).", "The learned potential PET-OMat, screening and relaxations of candidate slabs, 3 runs (at most 112 atoms): from 43 s (1 face) to 5.3 min (13 faces) on 16 vCPUs (AMD EPYC), summing to 6.8 min.", "Our DFT code, r²SCAN relaxation in a fixed cell, 4 runs (cell with vacuum, 4 steps): from 12 s (18 atoms, 65 k-points) to 33 s (27 atoms, 65 k-points) on 16 vCPUs (Intel Xeon), summing to 84 s.", "Our DFT code, r²SCAN single point, 7 runs: from 9 s (9 atoms, 1,500 k-points) to 47 s (27 atoms, 100 k-points, cell with vacuum) on 16 vCPUs, summing to 3.0 min.", "Together these used 3.0 vCPU-hours.", "These runs were for 4 cuts of its faces together."]}}